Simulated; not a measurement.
{"formula": "Sr2La4Bi3O2", "space_group": "I4/mmm", "property": "electric field gradients and quadrupole couplings", "method": {"name": "r²SCAN+rVV10", "program": "dft", "known_error": "In our tests on 74 crystals, 83 quadrupole couplings of various elements lay typically 10% from the measured ones, and within 25% four times in five, though small ones can be far off."}, "notes": ["The gradients are for atoms at rest. Vzz is the tensor's principal value of largest size. A coupling is the size of eQVzz/h, for the isotope's tabulated quadrupole moment Q (Stone, IAEA, INDC(NDS)-0833, 2021, and for Bi arXiv:2503.19488). A site's number counts its element's sites in the structure's order. The gradients are calculated with harder PAW data than usual, which can change the gradients at elements other than Bi by about a tenth.", "Spin–orbit coupling is left out, which can move the gradients at and beside Bi. In our tests it moved some heavy elements' by next to nothing, and Bi's in Bi₂Se₃ by over half."], "caution": "Some of these results are doubtful; see the notes after them.", "structure": {"cell": {"a": 4.926, "c": 26.908}, "sites": [["Sr", "4e", 0, 0, 0.304], ["La", "8g", 0, 0.5, 0.0829], ["Bi", "2a", 0, 0, 0], ["Bi", "4e", 0, 0, 0.1757], ["O", "4e", 0, 0, 0.3992]], "relaxed_in": "r²SCAN+rVV10", "starting_structure": "a calculated one from the Alexandria database"}, "values": {"sites": {"Sr": {"Vzz_1e21_V_per_m2": -5.06, "asymmetry": 0.0, "isotope": "87Sr", "quadrupole_coupling_size_MHz": 37.3, "highest_NQR_line_MHz": 6.22}, "La": {"Vzz_1e21_V_per_m2": -12.4, "asymmetry": 0.37, "isotope": "139La", "quadrupole_coupling_size_MHz": 61.8, "highest_NQR_line_MHz": 13.1}, "Bi1": {"Vzz_1e21_V_per_m2": 6.99, "asymmetry": 0.0, "Vzz_axis": "along c", "isotope": "209Bi", "quadrupole_coupling_size_MHz": 71.3, "highest_NQR_line_MHz": 11.9}, "Bi2": {"Vzz_1e21_V_per_m2": -1.56, "asymmetry": 0.0, "Vzz_axis": "along c (towards a neighbouring Sr)", "isotope": "209Bi", "quadrupole_coupling_size_MHz": 15.9, "highest_NQR_line_MHz": 2.65}, "O": {"Vzz_1e21_V_per_m2": 0.48, "asymmetry": 0.0, "isotope": "17O", "quadrupole_coupling_size_MHz": 0.296, "highest_NQR_line_MHz": 0.089}}}, "ground_state": {"method": "r²SCAN+rVV10", "program": "dft", "energy_above_hull_meV_per_atom": 42, "magnetic_order": "none"}, "notes_on_the_results": {"notes": ["At Bi2, a coarser mesh of k-points changes the gradient by 7%.", "By Löwdin's projections, Bi1's p orbital along the axis of Vzz holds 1.17 electrons, and the two across it 1.29 each on average; Bi2's p orbital along the axis of Vzz holds 1.30 electrons, and the two across it 1.32 each on average. These counts move charge from anions to cations, so they compare only between sites with like neighbours, and to about 0.03 electron. In our tests an imbalance of under 0.2 electron followed the gradient poorly.", "At Sr, La and O, a coarser mesh of k-points may change the gradient by up to a quarter, or by 0.04 × 10²¹ V/m² where it is small."]}, "run_times": {"this_property": ["r²SCAN+rVV10 single point with electric field gradients (11 atoms, 675 k-points, 800 eV cutoff): 34 s on 16 vCPUs (AMD EPYC).", "r²SCAN+rVV10 single point with electric field gradients (11 atoms, 288 k-points, 800 eV cutoff): 1.7 min on 4 vCPUs (AMD EPYC).", "r²SCAN+rVV10 single point (11 atoms, 288 k-points): 38 s on 4 vCPUs (AMD EPYC).", "Together these used 18 vCPU-minutes."]}}